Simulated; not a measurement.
{"formula": "Cd2Sn2SbP3", "space_group": "C2", "property": "refractive index and optical absorption", "method": {"name": "r²SCAN+rVV10 by independent particles, moved to HSE06's gap, without excitons, local fields, phonons or spin–orbit coupling", "program": "dft", "known_error": "In our tests on 54 crystals with direct gaps over 1.2 eV, it missed the refractive index measured below the gap by 3% on average, while Abbe numbers were about a quarter too high, and absorption near the edge was often only half the measured."}, "notes": ["If p, d or f levels of Sb form a band edge, spin–orbit coupling mixes them, which can shrink the spread between polarisations.", "The remaining notes are on the crystal's structure and ground state.", "The ground state's two gaps alone don't show whether spin–orbit coupling has inverted the bands."], "caution": "Some of these results are doubtful; see the notes after them.", "values": {"refractive_index_at_long_wavelengths": 3.41, "electronic_permittivity": 11.6, "refractive_index_at_589_nm": 4.36, "refractive_index_at_589_nm_by_polarisation": {"at 44° from c": 4.16, "at 17° from a": 4.45, "along b": 4.47}, "birefringence_at_long_wavelengths": 0.097, "birefringence_at_589_nm": 0.304, "abbe_number": null, "onset_of_direct_absorption_at_1_per_μm_eV": 0.93, "onset_above_band_gap_eV": 0.12, "onset_of_direct_absorption_at_10_per_μm_eV": 1.97, "direct_absorption_at_589_nm_per_μm": 18, "efficiency_of_an_ideal_solar_cell_0.5_μm_thick_by_direct_absorption_percent": 24.0}, "structure": {"cell": {"a": 13.273, "b": 6.028, "c": 6.098, "beta": 116.65}, "sites": [["Cd", "4c", 0.1359, 0, 0.8631], ["Sn", "4c", 0.1285, 0.5331, 0.3906], ["Sb", "2a", 0, 0.2599, 0], ["P", "2b", 0, 0.7672, 0.5], ["P", "4c", 0.2505, 0.274, 0.7391]], "relaxed_in": "r²SCAN+rVV10", "starting_structure": "a calculated one from the Open Quantum Materials Database"}, "ground_state": {"method": "r²SCAN+rVV10", "program": "dft", "energy_above_hull_meV_per_atom": 25, "magnetic_order": "none"}, "notes_on_the_results": {"notes": ["Every transition is moved up by 0.34 eV, which makes the least direct gap 0.81 eV, as in HSE06. That is also its band gap.", "The transition across r²SCAN+rVV10's least direct gap, at Γ, is allowed: its Kane energy 2|p|²/m is 3.6 eV, as a mean over polarisations. Another strong transition lies only 0.10 eV higher, and isn't counted.", "Some polarisation reaches 1 per μm at 0.84 eV, and at 0.98 eV all of them do, a spread of 0.14 eV.", "Up to 8 eV, the mean ε₂, smoothed, has peaks of 11 at 2.4 eV and 16 at 4.7 eV.", "Light of 589 nm lies above the direct gap, so the index there is the real part of a complex one, which we haven't tested and which can change fast with the wavelength. The mean index doesn't rise from 656 nm to 486, where it is 4.03 and 3.62, so it has no Abbe number.", "Sunlight (AM1.5G) offers 54.1 mA/cm² above the band gap of 0.81 eV, of which a film 500 nm thick on a mirror, with no reflection at its front, absorbs 50.1. With only the radiative loss of a perfect absorber with that gap, a film's efficiency would be 24.0%.", "Spin–orbit coupling, which is left out, narrows the least direct gap by 0.07 eV, and may move the onsets by as much.", "The onsets share the error of HSE06's gap. In our tests on 27 semiconductors to which it gave under 1 eV, HSE06 missed the measured gap by 0.2 eV on average.", "The remaining notes are on the crystal's structure and ground state.", "In r²SCAN+rVV10, a gap as narrow as this crystal's is often half the real one, or less."]}, "run_times": {"this_property": ["HSE06 single point with band energies (8 atoms, 75 k-points, bands at 1 k-point): 99 s on 16 vCPUs (AMD EPYC).", "r²SCAN+rVV10 single point with independent-particle optics, 2 runs (8 atoms, 147 k-points): 43 s (1 k-point for the optics, 11 empty bands) and 25 min (40 empty bands) on 4 vCPUs (AMD EPYC).", "Together these used 2.1 vCPU-hours."]}}